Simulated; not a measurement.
{"formula": "Ni5Pt2Ga2", "space_group": "C2/m", "property": "orbital make-up of the electronic states", "method": {"name": "r²SCAN, with Löwdin's projections of the states", "program": "our DFT code", "known_error": "In our tests on 61 crystals, our DFT code and VASP agreed within 0.05 eV on a centre and 1 point on a share nine times in ten, but another choice of orbitals often changes a share by 10 to 60% of itself, and typically moves a centre by 0.1 eV, or by 0.3 for an early metal's d and 0.7 for a metal's p."}, "notes": ["Our DFT code projects the states on free atoms' orbitals, made orthogonal by Löwdin's method, and our own script averages over energy, so counts and shares are approximate.", "A shell's centre is the mean energy of the middle 80% of its filled states, over all its element's atoms, and its marks are the means around their 10% and 90% points. Its count includes its share of the bonds, so a formally empty shell has one too.", "Energies are from the Fermi level, and states are counted down to −12 eV, or −17 for Ga 4s and Ga 4p. A shell may have gaps between its marks, so its centre is a mean and needn't be a level. Weight in a distant band can pull a mark far out, and the centre too.", "Densities of states are of both spins, and are converged to about 5%, except beside narrow peaks and in dips. Those at the Fermi level are averaged over about 0.1 eV, so beside a steep edge they take in its tail.", "The rest of the states lies in shells that aren't named, such as most elements' outer s, or in no orbital, as between the atoms. Most metals' empty p shells aren't projected on, so their neighbours' counts and shares take in part of that weight.", "These states are calculated without spin–orbit coupling, which would split Pt 5d.", "The remaining notes are on the crystal's structure and ground state.", "r²SCAN can give a metal moments that are too large, or that the real one lacks, and can choose the wrong order."], "caution": "The crystal's structure or ground state is in some doubt; see the notes after the results.", "values": {"filled_shells": {"Ni 3d": {"electrons_per_atom": 8.8, "centre_eV": -1.89, "lower_mark_eV": -4.0, "upper_mark_eV": -0.6}, "Pt 5d": {"electrons_per_atom": 9.0, "centre_eV": -3.88, "lower_mark_eV": -5.9, "upper_mark_eV": -1.1}, "Ga 4s": {"electrons_per_atom": 1.2, "centre_eV": -7.73, "lower_mark_eV": -10.2, "upper_mark_eV": -2.9}, "Ga 4p": {"electrons_per_atom": 2.5, "centre_eV": -4.52, "lower_mark_eV": -7.9, "upper_mark_eV": -1.4}}, "states_at_the_fermi_level_per_eV_per_atom": 0.85, "mean_states_per_eV_per_atom_in_ranges_from_the_fermi_level": {"−1.5 to 0 eV": 1.62, "−0.3 to 0 eV": 0.84, "0 to 0.3 eV": 0.83, "0 to 1.5 eV": 0.47}, "shares_at_the_fermi_level_percent": {"Ni 3d": 75, "Pt 5d": 13, "Ga 4p": 5, "Ga 4s": 2, "the rest": 6}, "states_at_the_fermi_level_per_eV_per_atom_of_its_element": {"Ni 3d": 1.14, "Pt 5d": 0.48, "Ga 4s": 0.061, "Ga 4p": 0.19}}, "structure": {"cell": {"a": 11.139, "b": 3.572, "c": 5.856, "beta": 108.15}, "sites": [["Ni", "2a", 0, 0, 0], ["Ni", "4i", 0.2244, 0, 0.3248], ["Ni", "4i", 0.3322, 0, 0.9969], ["Pt", "4i", 0.441, 0, 0.6718], ["Ga", "4i", 0.1239, 0, 0.6898]], "relaxed_in": "r²SCAN", "starting_structure": "a calculated one from the Alexandria database"}, "ground_state": {"method": "r²SCAN", "program": "our DFT code", "energy_above_hull_meV_per_atom": 81, "magnetic_order": "ferromagnetic", "kind_of_order_is_decided_in_this_method": false}, "notes_on_the_results": {"notes": ["Within 1.5 eV of the Fermi level the density of states, per eV and atom and averaged over about 0.1 eV, is highest (2.24) at −0.90 eV. Within 1.5 eV of the Fermi level it is lowest (0.27) at the upper end of that range.", "The remaining notes are on the crystal's structure and ground state.", "The magnetic order is undecided, since the lowest states are too close to rank with confidence."]}, "run_times": {"this_property": ["Our DFT code, r²SCAN single point with density of states (9 atoms, 847 k-points, 4,332-point k-mesh for the density of states, spin-polarised): 2.7 min on 16 vCPUs (AMD EPYC)."]}}